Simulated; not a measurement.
{"formula": "Ca2CrF6", "space_group": "P2_1/c", "property": "magnetic ground state among collinear orders", "method": {"name": "r²SCAN+U (U = 1 eV on Cr)", "program": "dft", "known_error": "On oxides and halides with a U in our tests, it told rightly whether a magnet has a net moment or is an antiferromagnet in 158 of 184, missed measured ordered moments by 0.3 μB on average, and gave an order to 10 of 11 that really have none. Its competing phases and elements may have used any of our builds. Put on one zero, their energies agreed within 0.13 meV per atom in nine of ten, but about one magnetic run in fifty ended in another state."}, "notes": ["The moments are spins alone, and a site's is that within a sphere whose radius is about 0.4 of its atom's shortest bond.", "In our tests on five chlorides and bromides, the gap in r²SCAN with a U was up to 1.5 eV too narrow. We have tested no fluoride, whose gap may be several eV too narrow."], "caution": "Some of these results are doubtful; see the notes after them.", "structure": {"cell": {"a": 5.729, "b": 5.479, "c": 10.597, "beta": 118.27}, "sites": [["Ca", "4e", 0.3161, 0.0499, 0.8042], ["Cr", "2a", 0, 0, 0], ["F", "4e", 0.0176, 0.1601, 0.1749], ["F", "4e", 0.3259, 0.1602, 0.018], ["F", "4e", 0.3351, 0.7289, 0.1622]], "relaxed_in": "r²SCAN+U (U = 1 eV on Cr)", "starting_structure": "a calculated one from the Alexandria database"}, "values": {"magnetic_order": "ferromagnetic", "kind_of_order_is_decided_in_this_method": false, "net_moment_μB_per_formula_unit": 4.0, "magnetisation_T": 0.32, "site_moments_μB": {"Cr": 3.12}, "list_of_orders": [{"order": "parallel spins", "energy_meV_per_magnetic_atom": 0}, {"order": "spins opposed in none of the Cr–Cr pairs at 5.48 Å, all at 5.73 Å and all at 5.96 Å", "energy_meV_per_magnetic_atom": 0.1}, {"order": "spins opposed in none of the Cr–Cr pairs at 5.48 Å, none at 5.73 Å and half at 5.96 Å", "energy_meV_per_magnetic_atom": 0.1}, {"order": "spins opposed in none of the Cr–Cr pairs at 5.48 Å, all at 5.73 Å and half at 5.96 Å", "energy_meV_per_magnetic_atom": 0.1}, {"order": "spins opposed in all of the Cr–Cr pairs at 5.48 Å, all at 5.73 Å and half at 5.96 Å", "energy_meV_per_magnetic_atom": 0.2}]}, "ground_state": {"method": "r²SCAN+U", "program": "dft", "energy_above_hull_meV_per_atom": 113}, "notes_on_the_results": {"notes": ["By their coarse meshes of k-points, the list's energies can be several meV off.", "The lowest orders that were compared lie within 1 meV per magnetic atom of each other, so in this method the crystal would order only below about 10 K, if at all, unless other pairs of spins couple more strongly.", "The magnetic order is undecided, since the lowest states are too close to rank with confidence. One of them has opposed spins and no net moment, and the values are for another.", "This is the lowest state found from eight collinear starts. The list's distances and energies, per Cr, are from rougher runs with fewer k-points, on the structure relaxed from parallel spins. The list leaves out further states, from +0.1 up.", "The electrons with a U may settle in several states, and this is the lowest that a search found in this cell."]}}